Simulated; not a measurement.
{"material": "A free film of anatase (I4₁/amd) TiO2 with (100) faces, 8 layers of cations thick, in a 2×1 cell, at its crystal's own lattice, with 4 × (O replaced by NH) on each face of the cell", "series": ["A free film of anatase (I4₁/amd) TiO2 with (100) faces, 8 layers of cations thick, in a 2×1 cell, at its crystal's own lattice, with both faces ended alike. What changes is the ending."], "method": "Plane-wave PAW DFT in VASP 6.6.1, with static nuclei and a 600 eV cutoff, on a neutral periodic film of Ti32O56N8H8 with 14 Å of vacuum and a dipole correction. It was cut from the crystal's r²SCAN+rVV10 structure (indexed on a cell of 3.775, 3.775 and 9.530 Å at 90.0°, 90.0° and 90.0°), with a face of 7.549 × 9.530 Å at 90.0°. Energies are on a 2×1 k-mesh that is shifted off Γ. Levels are on a 2×2 one with Γ, which can miss a band's edge, and so are HSE06's energies, as differences from r²SCAN+rVV10's. One-shot HSE06 is HSE06's energy and levels on r²SCAN+rVV10's orbitals, without self-consistency. There is no vibrational energy, substrate or electrode. The learned potential PET-MAD, with an electrostatic term of ours, relaxed 880 arrangements of a face on 1 cut of the crystal, with the inside held, and then 48 whole films. With its steps, r²SCAN+rVV10 relaxed 6 structures, and this is the lowest that keeps the phase. The others ended +0.09, +0.11, +0.25, +0.33 and +0.40 eV from it. No larger cell was searched, and no other phase unless the film fell into it. Its cations were cut only as they can be in the face's smallest cell. Every atom was free, with no symmetry. The other functionals' values are single points on that structure and on its crystal's. By our own marks, a film keeps its phase if at most a twentieth of its middle layers' bonds break, as few are new, and as vectors they lie within 0.35 Å of the crystal's on average. A bond that moves by over 1.2 Å counts as broken.", "known_errors": ["We have no measured energy for this sort of ending.", "The crystals' ionisation energies in HSE06, one-shot or self-consistent, against 9 from photoemission on oxides and GaN: 7% off on average (our mark is 10%), and 3 are too large in size; the changes between them are 71% off (mark 50%), and 24 of 27 go the right way. This missed our marks.", "A search with twice the effort, from another seed, found a lower form, by over 0.02 J/m², in 3 of 34 films with an ending or moved ions that keep their phase. The largest gain was 0.09 J/m², or 8% of their mean surface energy.", "The records give the forms so found, but a film with no such start may have missed as much.", "With hydrogen on the faces, the levels depend on which of several nearly tied arrangements is lowest. In 33 of our first 94 watered films with several forms, those within 0.1 eV of each other differed by over 0.5 eV in the vacuum's step, and by up to 1.9 eV, or 30% of an ionisation energy.", "In PBEsol, Quantum ESPRESSO's energies for each area differ from VASP's by 1.1% on average, in 82 of our bare films.", "On average over the 83 of our bare TiO2 films that had both, one-shot HSE06 differs from self-consistent HSE06 by 1.2% in the energy for each area, -0.04 eV (-0.4%) in the ionisation energy and +0.40 eV (+10.1%) in the gap.", "All these functionals put the anatase, brookite and α-PbO₂-type crystals under rutile, but calorimetry has the first two 27 and 7 meV per cation over it (Ranade et al., 2002), so comparisons of TiO2's phases are biased against rutile."], "thickness_at_the_crystal's_density_nm": 1.51, "r²SCAN+rVV10_phase": "Of the 120 bonds that its middle has as cut, it has broken 0, and it has made 0 new. As vectors they lie 0.08 Å from the crystal's. The coordination there is 5.9. So it keeps its phase.", "energies": {"about": "The film's energy over that of its crystal and the gases, for the area of its two faces, so it's their mean. The cell takes up 8 NH3 and gives off 8 H2O, as free molecules at 0 K.", "surface_energy_J_per_m2": {"r²SCAN+rVV10": 1.793, "r²SCAN": 1.639, "PBEsol": 1.469, "LDA": 1.666, "one-shot HSE06": 1.48, "spread_as_percent_of_the_main_value": 18}, "the_compound's_usual_phase": "rutile (P4₂/mnm)", "the_film's_energy_over_that_phase's_crystal_and_the_gases_meV_per_cation": {"r²SCAN+rVV10": 498.9, "r²SCAN": 417.6, "PBEsol": 348.9, "LDA": 431.7, "one-shot HSE06": 324.8}, "its_own_crystal's_part_of_that_meV_per_cation": {"r²SCAN+rVV10": -4.3, "r²SCAN": -42.5, "PBEsol": -63.4, "LDA": -35.8, "one-shot HSE06": -90.5}, "coverage": "5.56 × (O replaced by NH) per nm²", "energy_of_the_change_from_the_bare_film_eV": {"for": "each (O replaced by NH)", "r²SCAN+rVV10": 0.925, "r²SCAN": 0.961, "PBEsol": 0.872, "LDA": 0.852, "one-shot HSE06": 0.889, "methods_agree_on_the_sign": "yes"}}, "r²SCAN+rVV10_stress": {"about": "The film's stress beyond its crystal's, as the mean of its two faces. It's positive where a face would shrink, and x is along the cell's first axis.", "surface_stress_N_per_m": {"xx": 1.85, "yy": 1.25, "xy": 0.0}}, "levels_eV": {"the_top's_vacuum_over_the_bottom's": {"r²SCAN+rVV10": 0.0, "r²SCAN": 0.0, "PBEsol": 0.0, "LDA": 0.0}, "about_the_edges": "Against the vacuum beside each face. The film's own edges are its last filled and first empty levels, wherever in the film they lie. The crystal's edges are those of the bulk, placed by the mean potential at the middle layers' cations, so they leave out surface states and confinement.", "the_film's_own_edges": {"r²SCAN+rVV10": {"top": {"ionisation_energy": 6.05, "electron_affinity": 3.98}, "bottom": {"ionisation_energy": 6.05, "electron_affinity": 3.98}, "gap": 2.07}, "one-shot HSE06": {"top": {"ionisation_energy": 6.55, "electron_affinity": 3.17}, "bottom": {"ionisation_energy": 6.55, "electron_affinity": 3.17}, "gap": 3.38}}, "the_crystal's_edges": {"r²SCAN+rVV10": {"top": {"ionisation_energy": 6.65, "electron_affinity": 4.1}, "bottom": {"ionisation_energy": 6.65, "electron_affinity": 4.1}, "gap": 2.55}, "one-shot HSE06": {"top": {"ionisation_energy": 7.34, "electron_affinity": 3.28}, "bottom": {"ionisation_energy": 7.34, "electron_affinity": 3.29}, "gap": 4.06}}, "change_in_the_crystal's_ionisation_energy_from_the_bare_film_as_the_faces'_mean": {"r²SCAN+rVV10": -0.76, "one-shot HSE06": -0.76, "methods_agree_on_the_sign": "yes"}}, "r²SCAN+rVV10_structure": {"about": "Coordinations are Hoppe's effective ones, with their weighted bond lengths. An anion's charge is Bader's, with its hydrogens'. A face's anions are those down to 1.2 Å under its outer layer of cations.", "space_group_within_0.05_A": "P2_1", "its_cut_leaves_two_like_faces": true, "the_crystal": {"coordination": 6.0, "bond_A": 1.945, "bader_charge_e": 2.36, "anions": ["8 O on 3 cations at 1.95 Å, -1.18 e"]}, "layers_of_cations_from_the_top": {"coordination": [4.6, 5.7, 5.9, 5.9, 5.9, 5.9, 5.7, 4.6], "bond_A": [1.911, 1.96, 1.944, 1.946, 1.946, 1.943, 1.96, 1.911], "bader_charge_e": [2.21, 2.32, 2.35, 2.36, 2.36, 2.35, 2.32, 2.21]}, "spacings_between_them_A": [1.704, 1.998, 1.82, 1.956, 1.819, 1.998, 1.704], "their_changes_from_the_crystal's_percent": [-9.7, 5.9, -3.6, 3.7, -3.6, 5.9, -9.7], "each_face's_anions_and_any_foreign_ones_inside": {"top": ["1 N on 3 cations at 1.94 Å, -1.45 e", "2 NH2 on 2 cations at 2.13 Å, -0.52 e", "2 O on 2 cations at 1.84 Å, -1.08 e", "3 O on 3 cations at 1.99 Å, -1.25 e"], "bottom": ["1 N on 3 cations at 1.94 Å, -1.45 e", "2 NH2 on 2 cations at 2.13 Å, -0.53 e", "2 O on 2 cations at 1.84 Å, -1.08 e", "3 O on 3 cations at 1.99 Å, -1.25 e"], "inside": ["2 N on 3 cations at 1.89 Å, -1.34 e"]}, "cell_A": [[7.549, 0.0, 0.0], [0.0, 9.53, 0.0], [0.0, 0.0, 28.6]], "fractional_positions": {"H": "0.6564 0.2486 0.7560; 0.8930 0.9931 0.7535; 0.1132 0.9975 0.7535; 0.8754 0.2616 0.7529; 0.3756 0.4882 0.2471; 0.6132 0.7523 0.2462; 0.3929 0.7567 0.2462; 0.1566 0.5012 0.2440", "O": "0.2512 0.7097 0.7419; 0.5019 0.5334 0.7409; 0.9994 0.5351 0.7381; 0.2453 0.3018 0.7347; 0.4998 0.9459 0.7324; 0.5025 0.2069 0.6704; 0.2494 0.0384 0.6679; 0.9995 0.2080 0.6678; 0.7521 0.0407 0.6673; 0.7447 0.4614 0.6652; 0.4917 0.7825 0.6650; 0.0077 0.7883 0.6644; 0.5017 0.9552 0.6003; 0.2509 0.2910 0.6003; 0.7500 0.2924 0.6001; 0.7500 0.7079 0.5995; 0.9994 0.9567 0.5992; 0.9994 0.5414 0.5985; 0.2502 0.7083 0.5971; 0.5009 0.5412 0.5970; 0.5006 0.2073 0.5343; 0.2503 0.0407 0.5340; 0.0004 0.2072 0.5335; 0.7507 0.0416 0.5328; 0.7525 0.4581 0.5327; 0.5036 0.7911 0.5327; 0.2483 0.4555 0.5322; 0.9973 0.7907 0.5322; 0.4973 0.9569 0.4677; 0.7484 0.2921 0.4676; 0.0035 0.9565 0.4672; 0.2526 0.2895 0.4671; 0.2508 0.7061 0.4670; 0.5005 0.5404 0.4664; 0.7504 0.7070 0.4657; 0.0007 0.5404 0.4655; 0.7503 0.0397 0.4028; 0.0010 0.2067 0.4028; 0.4995 0.2066 0.4012; 0.4996 0.7914 0.4006; 0.2500 0.0401 0.4004; 0.2500 0.4557 0.3998; 0.7510 0.4569 0.3996; 0.0019 0.7928 0.3995; 0.5078 0.9604 0.3355; 0.9918 0.9662 0.3348; 0.2447 0.2872 0.3345; 0.2522 0.7080 0.3324; 0.4996 0.5407 0.3321; 0.7496 0.7104 0.3317; 0.0027 0.5420 0.3295; 0.0000 0.8034 0.2673; 0.7455 0.4475 0.2652; 0.4995 0.2142 0.2617; 0.0021 0.2158 0.2588; 0.7513 0.0396 0.2580", "N": "0.7590 0.2964 0.7393; 0.0042 0.9538 0.7384; 0.7520 0.7152 0.7362; 0.2554 0.4667 0.6666; 0.7556 0.2819 0.3331; 0.2521 0.0341 0.2637; 0.5042 0.7956 0.2614; 0.2591 0.4530 0.2606", "Ti": "0.2519 0.4944 0.7291; 0.4988 0.7536 0.7275; 0.7447 0.5131 0.7265; 0.9983 0.7409 0.7257; 0.2514 0.2603 0.6717; 0.4983 0.9977 0.6702; 0.7486 0.2468 0.6647; 0.0062 0.0034 0.6638; 0.2510 0.4968 0.6011; 0.4988 0.7490 0.5971; 0.7488 0.5007 0.5966; 0.0017 0.7462 0.5961; 0.2503 0.2512 0.5359; 0.5003 0.0007 0.5355; 0.0008 0.9997 0.5330; 0.7507 0.2504 0.5320; 0.2508 0.4972 0.4678; 0.5010 0.7478 0.4668; 0.0005 0.7468 0.4643; 0.7504 0.4964 0.4640; 0.5017 0.0018 0.4038; 0.2488 0.2472 0.4031; 0.9988 0.9988 0.4027; 0.7511 0.2511 0.3987; 0.5064 0.7453 0.3360; 0.2487 0.5018 0.3352; 0.9986 0.7512 0.3295; 0.7515 0.4885 0.3282; 0.4985 0.0084 0.2743; 0.2448 0.2361 0.2733; 0.9990 0.9957 0.2724; 0.7520 0.2548 0.2707"}}, "run_times": ["a crystal's r²SCAN+rVV10 relaxation in VASP, with steps from PET-MAD, 2 runs (6 atoms): 218 to 370 s each on 8 vCPUs (AMD EPYC, Intel Xeon).", "a search of the faces with the learned potential PET-MAD, 5 runs (48 to 104 atoms): 170 to 595 s each on 16 vCPUs (Intel Xeon).", "a film's r²SCAN+rVV10 relaxation in VASP, with steps from PET-MAD (48 atoms): 878 s on 16 vCPUs (AMD EPYC).", "a film's r²SCAN+rVV10 relaxation in VASP, with steps from PET-MAD, 6 runs (104 atoms): 1,038 to 2,279 s each on 32 vCPUs (AMD EPYC, Intel Xeon).", "relaxations with the learned potential PET-MAD (104 atoms): 41 s on 8 vCPUs (Intel Xeon).", "a film's single points in VASP, in r²SCAN+rVV10, r²SCAN, PBEsol and the LDA, with Bader's charges by critic2 (104 atoms): 3,778 s on 32 vCPUs (Intel Xeon).", "a film's one-shot HSE06 single point in VASP, after one in r²SCAN+rVV10 (104 atoms): 3,806 s on 32 vCPUs (AMD EPYC).", "a crystal's single points in VASP, in r²SCAN+rVV10, r²SCAN, PBEsol and the LDA, with Bader's charges by critic2, 4 runs (6 to 12 atoms): 139 to 361 s each on 8 vCPUs (AMD EPYC).", "a crystal's one-shot HSE06 single point in VASP, after one in r²SCAN+rVV10 (12 atoms): 344 s on 16 vCPUs (AMD EPYC).", "a crystal's one-shot HSE06 single point in VASP, after one in r²SCAN+rVV10, 3 runs (6 atoms): 133 to 351 s each on 8 vCPUs (AMD EPYC).", "a film's single points in VASP, in r²SCAN+rVV10, r²SCAN, PBEsol and the LDA, with Bader's charges by critic2 (48 atoms): 1,056 s on 16 vCPUs (AMD EPYC).", "a film's one-shot HSE06 single point in VASP, after one in r²SCAN+rVV10 (48 atoms): 1,343 s on 16 vCPUs (Intel Xeon).", "a molecule's r²SCAN+rVV10 relaxation in VASP, and its single points in the other functionals, 2 runs (3 to 4 atoms): 344 to 457 s each on 16 vCPUs (AMD EPYC, Intel Xeon)."]}